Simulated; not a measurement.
{"formula": "Mo4Mn2Zn3C3", "space_group": "C2/c", "property": "orbital make-up of the electronic states", "method": {"name": "r²SCAN, with Löwdin's projections of the states", "program": "our DFT code", "known_error": "In our tests on 61 crystals, our DFT code and VASP agreed within 0.05 eV on a centre and 1 point on a share nine times in ten, but another choice of orbitals often changes a share by 10 to 60% of itself, and typically moves a centre by 0.1 eV, or by 0.3 for an early metal's d and 0.7 for a metal's p."}, "notes": ["Our DFT code projects the states on free atoms' orbitals, made orthogonal by Löwdin's method, and our own script averages over energy, so counts and shares are approximate.", "A shell's centre is the mean energy of the middle 80% of its filled states, over all its element's atoms, and its marks are the means around their 10% and 90% points. Its count includes its share of the bonds, so a formally empty shell has one too.", "In our tests against measurement (in arXiv:1505.05245 and arXiv:2007.11150), r²SCAN put the d states of Zn and Cd 1.6 to 3.2 eV too high.", "Energies are from the Fermi level, and states are counted down to −12 eV, or −17 for Mo 4d, Zn 3d and C 2p. A shell may have gaps between its marks, so its centre is a mean and needn't be a level. Weight in a distant band can pull a mark far out, and the centre too.", "Densities of states are of both spins, and are converged to about 5%, except beside narrow peaks and in dips. Those at the Fermi level are averaged over about 0.1 eV, so beside a steep edge they take in its tail.", "The rest of the states lies in shells that aren't named, such as most elements' outer s, or in no orbital, as between the atoms. Most metals' empty p shells aren't projected on, so their neighbours' counts and shares take in part of that weight.", "The remaining notes are on the crystal's structure and ground state.", "r²SCAN can give a metal moments that are too large, or that the real one lacks, and can choose the wrong order."], "values": {"filled_shells": {"Mo 4d": {"electrons_per_atom": 5.3, "centre_eV": -3.45, "lower_mark_eV": -8.0, "upper_mark_eV": -0.7}, "Mn 3d": {"electrons_per_atom": 5.6, "centre_eV": -2.85, "lower_mark_eV": -5.5, "upper_mark_eV": -1.0}, "Zn 3d": {"electrons_per_atom": 10.0, "centre_eV": -7.23, "lower_mark_eV": -7.5, "upper_mark_eV": -6.8}, "C 2p": {"electrons_per_atom": 3.2, "centre_eV": -5.46, "lower_mark_eV": -7.1, "upper_mark_eV": -2.8}}, "states_at_the_fermi_level_per_eV_per_atom": 0.5, "mean_states_per_eV_per_atom_in_ranges_from_the_fermi_level": {"−1.5 to 0 eV": 0.48, "−0.3 to 0 eV": 0.41, "0 to 0.3 eV": 0.48, "0 to 1.5 eV": 0.63}, "shares_at_the_fermi_level_percent": {"Mo 4d": 64, "Mn 3d": 19, "C 2p": 5, "Zn 3d": 1, "the rest": 11}, "states_at_the_fermi_level_per_eV_per_atom_of_its_element": {"Mo 4d": 0.96, "Mn 3d": 0.56, "Zn 3d": 0.02, "C 2p": 0.096}}, "structure": {"cell": {"a": 8.935, "b": 5.158, "c": 13.564, "beta": 102.91}, "sites": [["Mo", "8f", 0.1123, 0.0841, 0.0875], ["Mo", "8f", 0.2209, 0.0844, 0.4125], ["Mn", "8f", 0.0555, 0.4151, 0.9126], ["Zn", "4e", 0, 0.9044, 0.25], ["Zn", "8f", 0.1595, 0.4237, 0.2496], ["C", "4c", 0.25, 0.25, 0], ["C", "8f", 0.0815, 0.2552, 0.5001]], "relaxed_in": "r²SCAN", "starting_structure": "a calculated one from the Open Quantum Materials Database"}, "ground_state": {"method": "r²SCAN", "program": "our DFT code", "energy_above_hull_meV_per_atom": 98, "magnetic_order": "ferromagnetic"}, "notes_on_the_results": {"notes": ["Within 1.5 eV of the Fermi level the density of states, per eV and atom and averaged over about 0.1 eV, is highest (0.82) at +1.00 eV. Within 1.5 eV of the Fermi level it is lowest (0.31) at −0.30 eV."]}, "run_times": {"this_property": ["Our DFT code, r²SCAN single point with density of states (24 atoms, 8×8×8 k-mesh, 15×15×15 k-mesh for the density of states, spin-polarised): 17 min on 16 vCPUs (Intel Xeon)."]}}